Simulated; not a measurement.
{"formula": "CrRh3", "space_group": "Pmmn", "property": "electric field gradients and quadrupole couplings", "method": {"name": "r²SCAN", "program": "dft", "known_error": "In our tests on 74 crystals, none a known magnet or with a U, 83 quadrupole couplings lay typically 10% from the measured ones, but small ones can be far off, and in four salts with nearly degenerate d orbitals Fe's Mössbauer splittings were mostly 1.6 to 3 times too large."}, "notes": ["The gradients are for atoms at rest. Vzz is the tensor's principal value of largest size. A coupling is the size of eQVzz/h, for the isotope's tabulated quadrupole moment Q (Stone, IAEA, INDC(NDS)-0833, 2021). A site's number counts its element's sites in the structure's order.", "The gradients are those of the magnetic state, whose order, uneven filling of the orbitals or slight distortion can give a site a gradient or an asymmetry that the structure's symmetry forbids. Where it makes a site's atoms differ, the largest is given. An NQR line leaves out the hyperfine field of that order, which would split it.", "The remaining notes are on the crystal's structure and ground state.", "r²SCAN puts the magnetic metals Cr, Fe and Co too low in energy beside many of their compounds, so one that has been made can seem unstable, most of all where that element is among its competing phases.", "r²SCAN can give a metal moments that are too large, or that the real one lacks, and can choose the wrong order."], "caution": "Some of these results are doubtful; see the notes after them.", "values": {"sites": {"Cr": {"Vzz_1e21_V_per_m2": 0.21, "asymmetry": 0.73, "Vzz_axis": "along a", "isotope": "53Cr", "quadrupole_coupling_size_MHz": 0.759, "highest_NQR_line_MHz": 0.412}, "Rh1": {"Vzz_1e21_V_per_m2": -0.52, "asymmetry": 0.25}, "Rh2": {"Vzz_1e21_V_per_m2": -0.73, "asymmetry": 0.07}}}, "structure": {"origin_choice": 2, "cell": {"a": 4.292, "b": 5.392, "c": 4.682}, "sites": [["Cr", "2a", 0.25, 0.25, 0.1699], ["Rh", "2b", 0.25, 0.75, 0.165], ["Rh", "4e", 0.25, 0.0024, 0.6682]], "relaxed_in": "r²SCAN", "starting_structure": "a calculated one from the Alexandria database"}, "ground_state": {"method": "r²SCAN", "program": "dft", "energy_above_hull_meV_per_atom": 46, "magnetic_order": "antiferromagnetic"}, "notes_on_the_results": {"notes": ["At Cr, a coarser mesh of k-points changes the gradient by 21%.", "By Löwdin's projections, Cr's d orbitals hold 4.94 electrons, and dxy + dx²−y² − (dxz + dyz)/2 − dz² is +0.03, with z along the axis of Vzz. These counts move charge from anions to cations, so they compare only between sites with like neighbours, and to about 0.03 electron. A positive imbalance makes Vzz more positive, but uneven p orbitals, which aren't counted, often outweigh it.", "At Rh1 and Rh2, a coarser mesh of k-points may change the gradient by up to a quarter, or by 0.04 × 10²¹ V/m² where it is small.", "The remaining notes are on the crystal's structure and ground state.", "The crystal lies 46 meV per atom above another structure of this formula, one from the Materials Project in space group Pm-3m."]}, "run_times": {"this_property": ["r²SCAN single point with electric field gradients, 2 runs (16 atoms, spin-polarised): 54 s (392 k-points) and 1.9 min (880 k-points) on 16 vCPUs (Intel Xeon).", "r²SCAN single point (16 atoms, 392 k-points, spin-polarised): 63 s on 16 vCPUs (Intel Xeon).", "Together these used 62 vCPU-minutes."]}}